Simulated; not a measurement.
{"formula": "IrB", "space_group": "Cmcm", "property": "orbital make-up of the electronic states", "method": {"name": "r²SCAN, with Löwdin's projections of the states", "program": "our DFT code", "known_error": "In our tests on 61 crystals, our DFT code and VASP agreed within 0.05 eV on a centre and 1 point on a share nine times in ten, but another choice of orbitals often changes a share by 10 to 60% of itself, and typically moves a centre by 0.1 eV, or by 0.3 for an early metal's d and 0.7 for a metal's p."}, "notes": ["Our DFT code projects the states on free atoms' orbitals, made orthogonal by Löwdin's method, and our own script averages over energy, so counts and shares are approximate.", "A shell's centre is the mean energy of the middle 80% of its filled states, over all its element's atoms, and its marks are the means around their 10% and 90% points. Its count includes its share of the bonds, so a formally empty shell has one too.", "Energies are from the Fermi level, and states are counted down to −12 eV, or −17 for B 2p. A shell may have gaps between its marks, so its centre is a mean and needn't be a level. Weight in a distant band can pull a mark far out, and the centre too.", "Densities of states are of both spins, and are converged to about 5%, except beside narrow peaks and in dips. Those at the Fermi level are averaged over about 0.1 eV, so beside a steep edge they take in its tail.", "The rest of the states lies in shells that aren't named, such as most elements' outer s, or in no orbital, as between the atoms. Most metals' empty p shells aren't projected on, so their neighbours' counts and shares take in part of that weight.", "These states are calculated without spin–orbit coupling, which would split Ir 5d."], "caution": "The crystal's structure or ground state is in some doubt; see the notes after the results.", "structure": {"cell": {"a": 3.984, "b": 5.853, "c": 3.944}, "sites": [["Ir", "4c", 0, 0.2466, 0.25], ["B", "4c", 0, 0.6057, 0.25]], "relaxed_in": "r²SCAN", "starting_structure": "a calculated one from the Open Quantum Materials Database"}, "values": {"filled_shells": {"Ir 5d": {"electrons_per_atom": 7.8, "centre_eV": -4.39, "lower_mark_eV": -7.9, "upper_mark_eV": -2.0}, "B 2p": {"electrons_per_atom": 2.4, "centre_eV": -5.76, "lower_mark_eV": -9.2, "upper_mark_eV": -2.5}}, "states_at_the_fermi_level_per_eV_per_atom": 0.11, "mean_states_per_eV_per_atom_in_ranges_from_the_fermi_level": {"−1.5 to 0 eV": 0.13, "−0.3 to 0 eV": 0.093, "0 to 0.3 eV": 0.13, "0 to 1.5 eV": 0.3}, "shares_at_the_fermi_level_percent": {"Ir 5d": 60, "B 2p": 24, "the rest": 16}, "states_at_the_fermi_level_per_eV_per_atom_of_its_element": {"Ir 5d": 0.13, "B 2p": 0.052}}, "ground_state": {"method": "r²SCAN", "program": "our DFT code", "energy_above_hull_meV_per_atom": 0, "magnetic_order": "none"}, "notes_on_the_results": {"notes": ["Within 1.5 eV of the Fermi level the density of states, per eV and atom and averaged over about 0.1 eV, is highest (0.59) at the upper end of that range. Within 1.5 eV of the Fermi level it is lowest (0.089) at −0.25 eV.", "The remaining notes are on the crystal's structure and ground state.", "Learned potentials relaxed some other structures of this formula and put them higher, and DFT didn't calculate them, so one may still be lower."]}, "run_times": {"this_property": ["Our DFT code, r²SCAN single point with density of states (4 atoms, 1,089 k-points, 6,800-point k-mesh for the density of states): 24 s on 4 vCPUs (AMD EPYC)."]}}